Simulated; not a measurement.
{"formula": "PbCO3", "space_group": "Pnma", "property": "an error bar on a formation energy", "method": {"name": "BEEF-vdW's ensemble, starting from the crystal as relaxed in r²SCAN", "program": "VASP 6.6.1", "settings": {"compare": "elements"}, "run_in": "BEEF-vdW", "as_run": ["Energies in BEEF-vdW, by VASP. Each spread is one standard deviation over its ensemble of functionals, with the structures and densities held.", "The crystal was relaxed again in BEEF-vdW, and its volume grew by 6.9%."], "by_quantity": ["formation energy: BEEF-vdW, with its ensemble's spread"], "in_general": "The crystal, its elements and competing phases are relaxed in BEEF-vdW, which has an ensemble of variants (Wellendorff et al., 2012). All variants are GGAs with the same dispersion, so their spread misses shared errors. Of our 124 nonmagnetic compounds, 65% had a measured enthalpy within one spread. BEEF-vdW's formation enthalpies averaged 0.18 eV per atom too shallow for insulators, 0.12 for carbides, nitrides and borides, and about right for intermetallics. VASP gives the energies, their parts, forces and stresses, and ASE makes the ensemble's members from the parts. Our own scripts step the structures to their minima, take differences between phases, and work out the members' spread and shares."}, "notes": ["Energies in BEEF-vdW, by VASP. Each spread is one standard deviation over its ensemble of functionals, with the structures and densities held.", "It wasn't set against any competing phase."], "values": {"formation_energy_in_BEEF-vdW_in_eV_per_atom": -1.421, "spread_of_the_formation_energy_over_BEEF-vdW's_ensemble_in_eV_per_atom": 0.135}, "structure": {"cell": {"a": 6.095, "b": 5.189, "c": 8.529}, "sites": [["Pb", "4c", 0.2459, 0.25, 0.0831], ["C", "4c", 0.0886, 0.25, 0.7397], ["O", "4c", 0.097, 0.25, 0.5887], ["O", "8d", 0.0906, 0.0351, 0.8154]], "relaxed_in": "r²SCAN", "starting_structure": "a measured one from the Crystallography Open Database"}, "notes_on_the_results": {"notes": ["The crystal was relaxed again in BEEF-vdW, and its volume grew by 6.9%.", "Formation energy: −1.421 eV per atom, with a spread of 0.135, from fcc Pb (space group Fm-3m), graphite (space group P6_3/mmc) and O₂ molecules."], "on_the_method": {"uncertainty_of_the_calculation": {"formation energy": "0.14 eV per atom"}}}, "run_times": {"this_calculation": ["VASP, BEEF-vdW single point (20 atoms, 24 k-points, light settings): 34 s on 32 vCPUs (AMD EPYC).", "The learned potential PET-OMat, finite-difference Hessian to precondition DFT's relaxation, 2 runs (20 atoms): 7 to 13 s each on 4 vCPUs (AMD EPYC).", "VASP, BEEF-vdW relaxation, 2 runs (20 atoms): 3.2 min (24 k-points, 5 steps) and 3.8 min (72 k-points, 3 steps) on 32 vCPUs (AMD EPYC).", "VASP, BEEF-vdW single point with its error ensemble (20 atoms, 72 k-points): 1.7 min on 32 vCPUs (AMD EPYC).", "VASP, BEEF-vdW single point with its error ensemble, 3 runs: from 15 s (1 atom, 15×15×15 k-mesh) to 4.4 min (2 atoms, 1 k-point, spin-polarised) on 16 vCPUs (AMD EPYC), summing to 5.2 min.", "Together these used 6.3 vCPU-hours."]}}